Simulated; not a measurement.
{"formula": "PbTiO3", "space_group": "P4mm", "property": "a dopant's or impurity's charge states, levels and formation energy", "of": {"defect": "C on Ti's site"}, "series": ["Guests on Ti's site in PbTiO3 (P4mm)", "C on Ti's site in different crystals"], "results": {"r²SCAN": {"method": {"name": "r²SCAN supercell at one k-point, searched from several starting structures in PBEsol, corrected for its size, and set against HSE06's band edges, with the energies of the states that are stable or nearly so from a larger supercell of 115 atoms", "program": "VASP 6.6.1 for the supercells and the alignment of the band edges, and our DFT code for the host's permittivities, gap in HSE06 and competing phases, with our own scripts for the search, the relaxations and the size correction", "known_error": "As it's run here, against 16 measured levels of s and p elements on a site (12 in Si or Ge), this method was 0.09 eV off on average, or 7% of the gap (34% at worst), where guessing mid-gap is 31% off. That passed our mark. It gave no value for 2 more. The tests of the method as it's run here weren't blind: the calculation, and our rules for which values count, were refined after results on those cases had been seen, though nothing was fitted to them. Formation energies were checked only for 8 interstitial 3d metals in Si, and were 0.43 eV (16%) from measured ones on average, and mostly too low.", "formation_energies": "They are VASP's, all lowered by 0.08 eV, which is our DFT code's difference from it on single points at a charge of 0, each with its own elements. That is because VASP's PAW files here are lighter."}, "values": {"host_band_gap_in_HSE06_eV": 3.06, "stable_charges": [2, 0], "transition_levels": [{"charges": "+2/0", "above_valence_band_eV": 0.11, "below_conduction_band_eV": 2.95}], "formation_energy_with_fermi_level_at_valence_band_top_eV": {"+2": 1.45, "+1": 1.86, "0": 1.67, "-1": 5.55, "-2": 7.89}, "formation_energy_with_fermi_level_in_mid_gap_eV": 1.67, "growth_for_these_energies": {"favours_the_defect": "most", "chemical_potentials_from_elements_at_0_K_eV": {"C": -2.63, "Ti": -7.92}, "in_equilibrium_with": ["solid PbCO₃ from the Materials Project"]}}, "bader_charges": {"method": "Bader's partition of r²SCAN's density in our DFT code, on VASP's structures and spins, in units of e. They are usually much smaller than formal charges.", "by_the_cell's_charge": {"+2": {"guest": 2.3, "atom_that_it_replaces": 2.28, "nearest_neighbours": [{"element": "O", "count": 3, "mean_charge": -1.28, "in_the_perfect_crystal": -1.24}]}, "0": {"guest": 2.31, "atom_that_it_replaces": 2.28, "nearest_neighbours": [{"element": "O", "count": 3, "mean_charge": -1.29, "in_the_perfect_crystal": -1.24}]}}}, "second_code": {"method": "Our DFT code repeated the stable states in r²SCAN as single points on VASP's structures and spins, with its own PAW files and its own energies of the elements. It then searched each for a lower electronic state, with the spin free and the atoms held. The structures, the band edges, any change in a larger supercell and any hydrogen-like estimate are taken from the first calculation, so those aren't checked.", "levels_above_valence_band": {"(+2/0)": {"VASP_eV": 0.11, "dft_eV": 0.11, "difference_as_percent_of_the_gap": 0.1}}, "formation_energy_from_the_elements_in_mid_gap": {"VASP_eV": 7.04, "dft_eV": 6.96, "difference_as_percent": -1.1}, "search_by_charge": {"+2": "It found no state more than 0.05 eV lower.", "0": "It found no state more than 0.05 eV lower."}}}, "HSE06": {"method": {"name": "HSE06 supercell at one k-point, with the atoms relaxed from where r²SCAN left them after a search in PBEsol, and corrected for its size, with r²SCAN's changes of energy in a larger supercell of 115 atoms", "program": "Our DFT code, after the semilocal runs in VASP 6.6.1, with our own scripts for the search, the relaxations and the size correction", "known_error": "As it's run here, against 18 measured levels of s and p elements on a site (13 in Si or Ge), this method was 0.08 eV off on average, or 9% of the gap (36% at worst), and mostly too high, where guessing mid-gap is 32% off. That passed our mark. The tests of the method as it's run here weren't blind: the calculation, and our rules for which values count, were refined after results on those cases had been seen, though nothing was fitted to them."}, "values": {"host_band_gap_eV": 3.12, "stable_charges": [2, 0], "further_charges_may_be_stable": true, "transition_levels": [{"charges": "+2/0", "above_valence_band_eV": 0.11, "below_conduction_band_eV": 3.0}]}}, "DD-RSH-CAM": {"method": {"name": "DD-RSH-CAM supercell at one k-point, with the atoms relaxed from where r²SCAN left them after a search in PBEsol, and corrected for its size, with r²SCAN's changes of energy in a larger supercell of 115 atoms", "program": "Our DFT code, after the semilocal runs in VASP 6.6.1, with our own scripts for the search, the relaxations and the size correction", "known_error": "As it's run here, against 16 measured levels of s and p elements on a site (13 in Si or Ge), this method was 0.10 eV off on average, or 10% of the gap (42% at worst), and mostly too high, where guessing mid-gap is 31% off. That passed our mark. It gave no value for 2 more. The tests of the method as it's run here weren't blind: the calculation, and our rules for which values count, were refined after results on those cases had been seen, though nothing was fitted to them."}, "values": {"host_band_gap_eV": 3.86, "stable_charges": [2, 0, -2], "further_charges_may_be_stable": true, "transition_levels": [{"charges": "+2/0", "above_valence_band_eV": 0.4, "below_conduction_band_eV": 3.46}, {"charges": "0/-2", "above_valence_band_eV": 3.5, "below_conduction_band_eV": 0.36}]}}}, "formation_energy_from_the_elements_in_mid_gap": {"about": "The guest comes from its element at 0 K, and any atom that it replaces returns to its own, so no compound limits their chemical potentials. The Fermi level is in the middle of HSE06's gap, and each method has its own lowest charge there. The elements have r²SCAN's structures and magnetic orders in each method, but for weak moments and moves worth under 0.05 eV, and any change that r²SCAN found in a larger supercell is added in each. Unless it's noted otherwise, the r²SCAN and rev-vdW-DF2 values are VASP's, shifted by our DFT code's difference from it on single points in r²SCAN. The HSE06 value comes from the same code and supercells as its levels, with no dispersion forces. The rev-vdW-DF2 value comes from single points in VASP on r²SCAN's structures and spins, at each charge within 0.5 eV of the lowest in r²SCAN. HSE06's and rev-vdW-DF2's formation energies haven't been checked against measurements. HSE06's value rests on elemental Ti, and a hybrid is poorly suited to a metal with partly filled d bands.", "r²SCAN": {"program": "VASP, shifted towards our DFT code", "charge": 0, "energy_eV": 6.96}, "HSE06": {"program": "our DFT code", "charge": 0, "energy_eV": 6.62, "by_charge_with_fermi_level_at_valence_band_top_eV": {"+2": 6.39, "0": 6.62}}, "rev-vdW-DF2": {"program": "VASP, shifted towards our DFT code", "charge": 0, "energy_eV": 6.6}, "agreement": {"on_the_sign": "they agree", "spread_eV": 0.36, "spread_as_percent_of_the_mean_size": 5}}, "explaining_quantities": {"about": "These are for the first supercell, and the charges that came out stable, except those whose energy is only an estimate. Each functional relaxes from the last one's structure, and stops once it's predicted to gain under 8 meV more (16 in r²SCAN, after its first step), so distances may be a few hundredths of an Å off its own minimum, or still the last one's. One k-point can split bonds that should be equal, by as much as 6% for a soft centre in a narrow gap, and so a splitting of that size doesn't show a real distortion. A guest's move off its site may be false too. Orbitals are Kohn–Sham ones at the supercell's one k-point, which misses the band edges, and count from that functional's own valence-band top with no correction for the cell's charge, so they aren't transition levels. The nearest atoms needn't all be bonded.", "host_band_edges_on_r²SCAN's_structure_with_the_mean_potentials_aligned": {"r²SCAN": {"valence_band_top_eV": 0.0, "conduction_band_bottom_eV": 2.14}, "HSE06": {"valence_band_top_eV": -0.37, "conduction_band_bottom_eV": 2.69}}, "host_static_permittivity_in_r²SCAN_principal_values": [16.8, 52.2, 52.2], "r²SCAN": {"moments_and_shares": "within VASP's atomic spheres", "nearest_atoms_of_the_replaced_atom_Å": {"O": [1.76, 1.97, 1.97, 1.97, 1.97]}, "by_charge": {"+2": {"nearest_atoms_Å": {"O": [1.26, 1.32, 1.32, 3.01], "Pb": [2.93]}, "guest_off_its_site_Å": 1.04, "largest_move_of_a_host_atom_Å": 0.71, "the_cell's_moment_μB": 0, "highest_filled_orbital": {"eV": -0.54, "percent_on_the_guest": 0}, "lowest_empty_orbital": {"eV": 0.72, "percent_on_the_guest": 0}}, "0": {"nearest_atoms_Å": {"O": [1.27, 1.31, 1.31, 2.99], "Pb": [2.96]}, "guest_off_its_site_Å": 1.02, "largest_move_of_a_host_atom_Å": 0.54, "the_cell's_moment_μB": 0, "highest_filled_orbital": {"eV": -0.46, "percent_on_the_guest": 0}, "lowest_empty_orbital": {"eV": 2.27, "percent_on_the_guest": 0}}}}, "HSE06": {"moments_and_shares": "Hirshfeld's and Voronoi's, in our DFT code", "nearest_atoms_of_the_replaced_atom_Å": {"O": [1.72, 1.98, 1.98, 1.98, 1.98]}, "by_charge": {"+2": {"nearest_atoms_Å": {"O": [1.3, 1.31, 3.04], "Pb": [2.93]}, "guest_off_its_site_Å": 1.04, "largest_move_of_a_host_atom_Å": 0.89, "the_cell's_moment_μB": 0, "highest_filled_orbital": {"eV": -0.6, "percent_on_the_guest": 0}, "lowest_empty_orbital": {"eV": 1.77, "percent_on_the_guest": 0}}, "0": {"nearest_atoms_Å": {"O": [1.24, 1.31, 1.31, 3.04], "Pb": [2.97]}, "guest_off_its_site_Å": 1.03, "largest_move_of_a_host_atom_Å": 0.55, "the_cell's_moment_μB": 0, "highest_filled_orbital": {"eV": -0.5, "percent_on_the_guest": 0}, "lowest_empty_orbital": {"eV": 3.3, "percent_on_the_guest": 0}}}}, "DD-RSH-CAM": {"moments_and_shares": "Hirshfeld's and Voronoi's, in our DFT code", "nearest_atoms_of_the_replaced_atom_Å": {"O": [1.71, 1.98, 1.98, 1.98, 1.98]}, "by_charge": {"+2": {"nearest_atoms_Å": {"O": [1.23, 1.29, 1.3], "Pb": [2.93, 3.06]}, "guest_off_its_site_Å": 1.06, "largest_move_of_a_host_atom_Å": 0.91, "the_cell's_moment_μB": 0, "highest_filled_orbital": {"eV": -0.61, "percent_on_the_guest": 0}, "lowest_empty_orbital": {"eV": 2.38, "percent_on_the_guest": 0}}, "0": {"nearest_atoms_Å": {"O": [1.23, 1.3, 1.3], "Pb": [2.97, 3.02]}, "guest_off_its_site_Å": 1.06, "largest_move_of_a_host_atom_Å": 0.57, "the_cell's_moment_μB": 0, "highest_filled_orbital": {"eV": -0.5, "percent_on_the_guest": 0}, "lowest_empty_orbital": {"eV": 4.03, "percent_on_the_guest": 0}}, "-2": {"nearest_atoms_Å": {"O": [1.14, 2.36, 2.37, 2.37, 2.39]}, "guest_off_its_site_Å": 0.35, "largest_move_of_a_host_atom_Å": 0.32, "the_cell's_moment_μB": 0, "highest_filled_orbital": {"eV": -0.48, "percent_on_the_guest": 0}, "lowest_empty_orbital": {"eV": 4.14, "percent_on_the_guest": 0}}}}}, "structure": {"host": {"relaxed_in": "r²SCAN", "relaxed_by": "our DFT code", "cell": {"a": 3.842, "c": 4.483}, "sites": [["Pb", "1a", 0, 0, 0], ["Ti", "1b", 0.5, 0.5, 0.4515], ["O", "1b", 0.5, 0.5, 0.8398], ["O", "2c", 0.5, 0, 0.3487]], "starting_structure": "a measured one from the Crystallography Open Database"}, "defect_in_r²SCAN": {"supercell_vectors_Å": [[7.685, -3.842, 4.483], [3.842, 7.685, -4.483], [-3.842, 7.685, 4.483]], "the_16_nearest_atoms_from_the_guest_by_charge_Å": {"+2": [["O", 0.39, 0.48, 1.1], ["O", 0.52, -1.1, -0.49], ["O", -1.01, 0.52, -0.67], ["Pb", -1.29, -1.36, 2.26], ["O", 0.76, 2.81, -0.76], ["O", 2.82, 0.77, -0.76], ["Pb", -1.29, -1.3, -2.52], ["Ti", -3.16, 0.66, -0.33], ["O", -3.06, -1.25, -0.78], ["Ti", 0.61, -3.33, -0.28], ["O", -3.09, 0.65, 1.42], ["O", -1.18, -3.15, -0.95], ["O", 1.13, 1.1, -3.14], ["Pb", -1.18, 2.62, 2.06], ["Pb", 2.57, -1.05, -2.19], ["Pb", -0.99, 2.61, -2.29]], "0": [["O", 0.4, -0.46, 1.11], ["O", 0.56, 1.05, -0.56], ["O", -1.05, -0.49, -0.61], ["Pb", -1.3, 1.37, 2.27], ["O", 0.67, -2.83, -0.7], ["O", 2.83, -0.7, -0.72], ["Pb", -1.27, 1.29, -2.48], ["O", 0.74, -0.8, -3.07], ["Ti", -3.2, -0.67, -0.31], ["Ti", 0.66, 3.23, -0.25], ["O", -1.2, 3.12, -0.77], ["O", -3.13, 1.22, -0.86], ["O", -3.14, -0.63, 1.44], ["Pb", 2.58, 1.23, 2.09], ["Pb", -1.23, -2.61, 2.11], ["O", 0.68, 3.17, 1.49]]}}}, "notes": {"on all the methods": ["Charges from +2 to −2 were calculated, in a supercell of 60 atoms whose images lie 9.7 Å apart. There, at one mean-value k-point, away from Γ, VASP relaxed 79 defect structures with PBEsol, and then, with r²SCAN, the best at each charge that the defect held. A relaxation stops, often at its first step in the second functional, once it is predicted to gain under 4 meV more in the first or 8 meV in the second (16 after its first step), and that gain is counted. One that runs out of steps may have up to 50 meV left. The size correction (after Kumagai and Oba) uses a static permittivity of 17 to 52 by axis. Of the structures in PBEsol, 48 began from random distortions, at charges of +2, +1, 0 and −2, and 15 of these came to no usable end. Where PBEsol left other forms near the best there, the lowest few were relaxed in r²SCAN too. Last, eight in PBEsol began from the best structure of a nearby charge. That stage, with its finds carried to nearby charges, lowered the first supercell's own state by 0.08 eV at 0. Since the first supercell's size can decide between close structures, two more of them, at a charge of +2, were relaxed in r²SCAN in a larger one too. No clearly lower state came of that.", "An electron that might trap itself beside it wasn't sought.", "This C has no valence electron left to give once the defect's charge is 0, so at +2 the further holes are on the host's atoms.", "Only the nearest neighbours are listed, so longer bonds may be left out.", "Every value leaves out spin–orbit coupling, which in r²SCAN narrows the host's gap by 0.02 eV (1%).", "The host was relaxed with its symmetry kept. On a coarser k-mesh that both codes took, VASP's gap with the supercell's PAW files differs from our DFT code's in HSE06 by −0.065 eV (−2.1%), and in DD-RSH-CAM by −0.062 eV (−1.7%). The conduction-band bottom is set by our DFT code's gap, so depths below it from VASP's cells would change by as much against VASP's own.", "DD-RSH-CAM's share of exact exchange comes from the electronic permittivity in r²SCAN, and wasn't made self-consistent. Fitted to the screening in the random-phase approximation on r²SCAN's bands, its inverse range is 1.40 Å⁻¹.", "The search can still miss a lower structure. In 91 settled defects of a random sample, twelve further random starting structures at each charge that they held lowered the least energy at some Fermi level by over 0.1 eV in 11, in r²SCAN's first supercell. The median of those falls was 0.4 eV (17% of the gap), and the largest 1.9 eV. Counting unstable charges too, 27 of 424 states fell by over 0.1 eV. This record's values include no such further random structures.", "At a charge of 0, the stage with random starts replaced the search's earlier state, for a gain of under 0.5 eV. That earlier state didn't go on to any larger supercell or hybrid, where it could be the lower. ", "To scale any error here, 0.1 eV is 3.3% of this crystal's gap in HSE06. The tests and other runs of ours that the methods' notes cite mostly used earlier builds of the programs."], "on r²SCAN": ["Aligned by the mean electrostatic potential, HSE06's valence-band top lies 0.37 eV below r²SCAN's, and its conduction-band bottom 0.55 eV above r²SCAN's, whose gap is 2.14 eV with the supercell's settings. Unless it is said below, a deep level stays put while those edges move, so its depth changes by that edge's shift.", "With r²SCAN, VASP also relaxed the states that are stable or nearly so in a larger supercell, of 115 atoms whose images lie 12.2 Å apart, and corrected them likewise. That changed their energies by +0.02 eV at +2, −0.20 eV at +1, +0.05 eV at 0 and +0.02 eV at −2. The results include those changes, while the structures are the first cell's. Any other charge takes the change of the nearest one that was repeated. Counting from the valence-band top, the first cell alone gave (+2/0) at 0.09 eV.", "The level (+2/0) takes more than one electron at once (negative U), and there the charge +1 lies 0.31 eV higher. No negative state was found to be stable in the gap (though the crossing (0/−2) lies only 0.06 eV inside the conduction band).", "At a charge of 0, it has 3 O at 1.27 to 1.31 Å, where Ti had 5 O at 1.74 to 1.98 Å (of which 2 O are now 3.00 Å away), and lies 1.0 Å off the site. At a charge of +2, it has 3 O at 1.26 to 1.32 Å, where Ti had 5 O at 1.74 to 1.98 Å (of which 2 O are now 3.01 Å away), and lies 1.0 Å off the site, and 3 O atoms have moved 0.6 to 0.7 Å off their sites.", "At a charge of −2 it or the atoms near it can rearrange, but the best such structure that was found misses being stable by 0.11 eV where it comes nearest: it has 1 O at 1.18 Å, where Ti had 5 O at 1.74 to 1.98 Å (of which 4 O are now 2.30 to 2.33 Å away), and lies 0.4 Å off the site.", "The following capture's numbers are only for information, and aren't settled, since a carrier has a wide orbital, which so small a cell confines. At a charge of +2 the defect can capture an electron from the conduction-band bottom, which frees 2.64 eV. The atoms then move, by 5.0 amu^½ Å in mass-weighted distance. Any error in HSE06's gap passes into these energies. This capture is at the level (+2/+1), 0.42 eV above the valence-band top and 2.64 eV below the conduction-band bottom. That isn't among the levels above, since the state at a charge of +1 misses being stable by 0.31 eV where it comes nearest. In that state, with one unpaired electron and 45% of the atoms' spin on one Pb and two O, it has 3 O at 1.26 to 1.32 Å, where Ti had 5 O at 1.74 to 1.98 Å (of which 2 O are now 2.96 to 2.99 Å away), and lies 1.0 Å off the site.", "That near the valence-band top, and at so high a charge, (+2/0) may not lie in the gap at all, given the error of the correction for the cell's size.", "O₂ is taken as no richer than at 1000 K and 1 bar, and all else is at 0 K.", "The level (+2/0) lies inside r²SCAN's own valence band, and would leave the gap if it moved with that edge to HSE06's. In such a compound of Pb and Ti, HSE06's gap may be too wide as well as too narrow, and the levels' depths err with it. The edges' error also passes into the formation energies of charged states, and of those with a shallow or localised carrier.", "The chemical potentials rest on energies at 0 K in r²SCAN, by our DFT code, of the elements, the host and any competing phases, each relaxed within its symmetry and searched for lower magnetic states in small cells. Those phases were picked from lists of known and predicted crystals by earlier calculations and learned potentials' estimates, so one may have been missed. Unmeasured cells that seem to be only the host with a little of the guest weren't counted.", "The formation energy depends only on the difference between the two chemical potentials, and other pairs may give the same.", "Between the charges +2 and 0 this C's Bader charge changes by only 0.01 e, so the carriers that make that difference probably lie mostly on the host's atoms."], "on HSE06": ["Our DFT code then relaxed the perfect cell and five of the defect's structures in HSE06, on the same lattice. The perfect cell's atoms moved by up to 0.04 Å, which gained 0.22 eV, and the defect's structures were given the same moves beforehand. The valence-band top and the gap of 3.12 eV are HSE06's by our DFT code for the crystal's own cell, whose atoms were relaxed likewise, but on a k-mesh and with its symmetry kept. That widened the gap by 0.06 eV.", "At each structure's end our DFT code searched for a lower electronic state, with the net spin free. The atoms were held in that search, so it can miss a state that is lower only once they have moved. For the states that count it found none more than 0.03 eV lower.", "With r²SCAN, VASP also relaxed the states that are stable or nearly so in a larger supercell, of 115 atoms whose images lie 12.2 Å apart, and corrected them likewise. That changed their energies by +0.02 eV at +2, −0.20 eV at +1, +0.05 eV at 0 and +0.02 eV at −2. HSE06 wasn't run in that cell, and its energies at those charges are given the same changes. Any other charge takes the change of the nearest one that was repeated.", "As the Fermi level rises through the gap, the defect's charge goes from +2 to 0. (+2/0) lies 0.11 eV above the valence-band top and 3.00 eV below the conduction-band bottom. It takes more than one electron at once, but there the charge +1 lies 0.03 eV higher, so near that a negative U isn't shown. No negative state was found to be stable in the gap (though the crossing (0/−2) lies only 0.15 eV inside the conduction band).", "Counting from the valence-band top, the study from r²SCAN's energies, in HSE06's gap of 3.06 eV on r²SCAN's structure, has (+2/0) at 0.11 eV.", "At a charge of 0, it has 3 O at 1.24 to 1.31 Å, where Ti had 5 O at 1.70 to 1.98 Å (of which 2 O are now 3.05 Å away), and lies 1.0 Å off the site.", "At a charge of −2 it can rearrange, but the best such structure that was found misses being stable by 0.30 eV where it comes nearest: it has 1 O at 1.15 Å, where Ti had 5 O at 1.70 to 1.98 Å (of which 4 O are now 2.34 to 2.37 Å away), and lies 0.4 Å off the site.", "The defect's own relaxation in HSE06 gained 0.12 eV at +2, 0.06 eV at +1, 0.04 eV at 0, 0.05 eV at −1 and 0.04 eV at −2.", "That near the valence-band top, and at so high a charge, (+2/0) may not lie in the gap at all, given the error of the correction for the cell's size.", "In such a compound of Pb and Ti, HSE06's gap may be too wide as well as too narrow, and the levels' depths err with it."], "on DD-RSH-CAM": ["Our DFT code then relaxed the perfect cell and five of the defect's structures in DD-RSH-CAM, on the same lattice. The perfect cell's atoms moved by up to 0.05 Å, which gained 0.43 eV, and the defect's structures were given the same moves beforehand. The valence-band top and the gap of 3.86 eV are DD-RSH-CAM's by our DFT code for the crystal's own cell, whose atoms were relaxed likewise, but on a k-mesh and with its symmetry kept. That widened the gap by 0.10 eV. DD-RSH-CAM's share of exact exchange falls from 100% at short range to 17% at long range, which is the inverse of the crystal's electronic permittivity, and is half way between at 0.3 Å. Where a band edge is made of d levels whose shell isn't full, DD-RSH-CAM's gap can be far too wide: by 1 to 3 eV in the monoxides from MnO to NiO (Liu et al., 2020, J. Phys.: Condens. Matter 32, 015502). In our tests it is 0.7 eV too wide in TiO₂, whose shell is empty, and in LiCoO₂, whose cobalt has no moment, it is 6.5 eV where HSE06 gives 4.2.", "At each structure's end our DFT code searched for a lower electronic state, with the net spin free. The atoms were held in that search, so it can miss a state that is lower only once they have moved. For the states that count it found none more than 0.03 eV lower.", "With r²SCAN, VASP also relaxed the states that are stable or nearly so in a larger supercell, of 115 atoms whose images lie 12.2 Å apart, and corrected them likewise. That changed their energies by +0.02 eV at +2, −0.20 eV at +1, +0.05 eV at 0 and +0.02 eV at −2. DD-RSH-CAM wasn't run in that cell, and its energies at those charges are given the same changes. Any other charge takes the change of the nearest one that was repeated.", "As the Fermi level rises through the gap, the defect's charge goes from +2 to 0, then −2. (+2/0) lies 0.40 eV above the valence-band top and 3.46 eV below the conduction-band bottom. It takes more than one electron at once, but there the charge +1 lies 0.03 eV higher, so near that a negative U isn't shown. (0/−2) lies 3.50 eV above the valence-band top and 0.36 eV below the conduction-band bottom. It takes more than one electron at once (negative U), and there the charge −1 lies 0.98 eV higher.", "Counting from the valence-band top, the study from r²SCAN's energies, in HSE06's gap of 3.1 eV, has (+2/0) at 0.11 eV. That puts (+2/0) 2.95 eV below HSE06's conduction-band bottom.", "At a charge of 0, it has 3 O at 1.23 to 1.30 Å, where Ti had 5 O at 1.69 to 1.98 Å (of which 2 O are now 3.09 Å away), and lies 1.1 Å off the site. At a charge of +2, it has 3 O at 1.23 to 1.30 Å, where Ti had 5 O at 1.69 to 1.98 Å (of which 2 O are now 3.10 to 3.14 Å away), and lies 1.1 Å off the site, and one O atom has moved 0.9 Å away from the defect's site. At a charge of −2, it has 1 O at 1.14 Å, where Ti had 5 O at 1.69 to 1.98 Å (of which 4 O are now 2.36 to 2.39 Å away), and lies 0.3 Å off the site.", "The defect's own relaxation in DD-RSH-CAM gained 0.22 eV at +2, 0.12 eV at +1, 0.09 eV at 0, 0.11 eV at −1 and 0.09 eV at −2.", "The following capture's numbers are only for information, and aren't settled, since one of its two states isn't counted as stable. At a charge of +2 the defect can capture an electron from the conduction-band bottom, which frees 3.43 eV. The atoms then move, by 6.1 amu^½ Å in mass-weighted distance, and give 1.55 eV to phonons, so the emission peaks at 1.87 eV. That relaxation includes its change of +0.08 eV from the first supercell to the larger one in r²SCAN, since that cell changed the two charges' energies unequally. Of the first supercell's 1.47 eV, 0.18 eV is the correction for the cell's size, mostly for the ions' polarisation beyond it. The motion and its forces are only those within the cell. By the forces that set off that motion, the phonons' mean energy is 57 meV, and so the Huang–Rhys factor is 27. That makes the band 0.70 eV wide at half its height in the cold, and 0.78 eV at 300 K. The two states' parabolas cross 0.57 eV up, which is the classical barrier to capture without light. Any error in DD-RSH-CAM's gap passes into these energies. This capture is at the level (+2/+1), 0.43 eV above the valence-band top and 3.43 eV below the conduction-band bottom. That isn't among the levels above, since the state at a charge of +1 misses being stable by 0.03 eV where it comes nearest. In that state, with one unpaired electron and 62% of the atoms' spin on one Pb and two O, it has 3 O at 1.23 to 1.31 Å, where Ti had 5 O at 1.69 to 1.98 Å (of which 2 O are now 3.06 Å away), and lies 1.1 Å off the site."]}, "run_times": ["HSE06 single point, with a search for lower states, in our DFT code (60 atoms): 268 s on 8 vCPUs (AMD EPYC).", "HSE06 relaxation, with a search for lower states, in our DFT code, 7 runs (60 atoms): 408 to 1,493 s each on 8 vCPUs (AMD EPYC, Intel Xeon).", "HSE06 band edges of the host in our DFT code (5 atoms): 8 s on 16 vCPUs (AMD EPYC).", "HSE06 relaxation of the host's own cell in our DFT code (5 atoms): 46 s on 8 vCPUs (Intel Xeon).", "HSE06 band edges of the host in our DFT code (5 atoms): 23 s on 8 vCPUs (Intel Xeon).", "DD-RSH-CAM single point, with a search for lower states, in our DFT code, 2 runs (60 atoms): 494 to 496 s each on 8 vCPUs (AMD EPYC, Intel Xeon).", "DD-RSH-CAM relaxation, with a search for lower states, in our DFT code, 7 runs (60 atoms): 501 to 1,585 s each on 8 vCPUs (AMD EPYC, Intel Xeon).", "DD-RSH-CAM band edges of the host in our DFT code (5 atoms): 13 s on 16 vCPUs (AMD EPYC).", "DD-RSH-CAM relaxation of the host's own cell in our DFT code (5 atoms): 74 s on 8 vCPUs (Intel Xeon).", "DD-RSH-CAM band edges of the host in our DFT code (5 atoms): 29 s on 8 vCPUs (AMD EPYC).", "HSE06 single point of a reference in our DFT code, 2 runs (2 to 4 atoms): 24 to 37 s each on 8 vCPUs (AMD EPYC).", "r²SCAN single point, with a search for lower states, in our DFT code, 3 runs (60 atoms): 32 to 77 s each on 8 vCPUs (AMD EPYC, Intel Xeon).", "r²SCAN single point of a reference in our DFT code, 2 runs (2 to 4 atoms): 4 to 6 s each on 8 vCPUs (AMD EPYC)."]}